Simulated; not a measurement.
{"formula": "Ca2NiCuN", "space_group": "P4/mmm", "property": "plasma frequency and Fermi velocity", "method": {"name": "r²SCAN", "program": "The DFT code and BoltzTraP2 26.3.1", "known_error": "In our tests on 28 metals, its plasma frequencies missed the measured ones by 13% in the median and were mostly too high, most of all in the magnets Fe and FeSn, at 1.7 and 2.6 times the measured."}, "notes": ["BoltzTraP2 interpolated the bands from 756 irreducible k-points. The sums over the Fermi surface are at 300 K, without spin–orbit coupling. The plasma frequency is Drude's, unscreened. All electrons are taken to have one mean free path λ, which isn't calculated. Correlations that make electrons heavier are left out.", "These are the figures of the magnetic order that is given, and can change much with that order."], "caution": "The crystal's structure or ground state is in some doubt; see the notes after the results.", "values": {"plasma_frequency_eV": 3.21, "rms_fermi_velocity_1e5_m_per_s": 4.48, "resistivity_times_mean_free_path_1e-16_ohm_m2": 22.6, "lowest_plasma_frequency_eV": 2.57, "highest_plasma_frequency_eV": 4.21, "resistivity_times_mean_free_path_along_best_axis_1e-16_ohm_m2": 14.6, "resistivity_times_mean_free_path_along_worst_axis_1e-16_ohm_m2": 31.0}, "structure": {"cell": {"a": 4.935, "c": 3.576}, "sites": [["Ca", "2e", 0, 0.5, 0.5], ["Ni", "1a", 0, 0, 0], ["Cu", "1c", 0.5, 0.5, 0], ["N", "1b", 0, 0, 0.5]], "relaxed_in": "r²SCAN", "starting_structure": "a calculated one from the Alexandria database"}, "ground_state": {"method": "r²SCAN", "program": "dft", "energy_above_hull_meV_per_atom": 111, "magnetic_order": "antiferromagnetic"}, "notes_on_the_results": {"notes": ["The plasma frequency is 2.57 eV in the ab plane and 4.21 along c, with a root mean square of 3.21. On their own k-mesh, these sums have 0.34 states per eV and atom at the Fermi level.", "The resistivity times λ is 31.0 × 10⁻¹⁶ Ω m² in the ab plane and 14.6 along c, with a harmonic mean of 22.6.", "The remaining notes are on the crystal's structure and ground state.", "DFT often gives a metal weak moments that the real one lacks, so this one's may not be real."]}, "run_times": {"this_property": ["r²SCAN single point with band energies, 8 runs (10 atoms, 504 k-points, spin-polarised): from 19 s (bands at 309 k-points) to 26 s (bands at 378 k-points) on 16 vCPUs (AMD EPYC), summing to 3.1 min.", "BoltzTraP2, band interpolation and Boltzmann transport, 4 runs (10 atoms, 12 bands): from 5 s (54 irreducible k-points) to 10 s (756 irreducible k-points) on 4 vCPUs (AMD EPYC), summing to 26 s.", "Together these used 52 vCPU-minutes."]}}